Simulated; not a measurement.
{"formula": "BaPm2PtO5", "space_group": "P4/mbm", "property": "band gap", "method": {"name": "HSE06, without phonons or spin–orbit coupling, but for the values that name the coupling", "program": "our DFT code", "known_error": "We have no test on such crystals, and in our tests on nine compounds of Pd, Pt or Ir without moments, none an oxide, fluoride or chloride, HSE06 missed the measured gap by 0.3 eV on average, either way."}, "notes": ["If this gap lies between the filled and the empty d levels of Pt, excitations within that shell can absorb light far below it.", "Real 4f levels can lie within the gap, and absorb light below it.", "The remaining notes are on the crystal's structure and ground state.", "Pm is calculated as trivalent, with its 4f electrons held in the core, so their moment and levels are left out. Its PAW file is pslibrary's, regenerated with an added f projector that was set by agreement with VASP.", "The ground state's values with spin–orbit coupling are our DFT code's without it, plus the changes that VASP finds in r²SCAN, since our DFT code can't add it with our PAW files that hold 4f electrons in the core."], "caution": "The crystal's structure or ground state is in some doubt; see the notes after the results.", "values": {"band_gap_eV": 3.83, "gap_type": "indirect", "valence_top_at": "Z", "conduction_bottom_at": "M", "least_direct_gap_eV": 3.98, "least_direct_gap_at": "M", "band_gap_with_spin_orbit_eV": 3.69, "least_direct_gap_with_spin_orbit_eV": 3.82}, "structure": {"cell": {"a": 6.73, "c": 5.926}, "sites": [["Ba", "2a", 0, 0, 0], ["Pm", "4h", 0.1733, 0.6733, 0.5], ["Pt", "2d", 0, 0.5, 0], ["O", "2b", 0, 0, 0.5], ["O", "8k", 0.3603, 0.8603, 0.2543]], "relaxed_in": "r²SCAN", "starting_structure": "a guess, made by putting other elements into another crystal's structure, and relaxing or resizing it with learned potentials"}, "ground_state": {"method": "r²SCAN", "program": "our DFT code", "energy_above_hull_meV_per_atom": 0, "band_gap_eV": 2.88, "band_gap_with_spin_orbit_eV": 2.75, "magnetic_order_without_4f_moments": "none"}, "notes_on_the_results": {"notes": ["The gap with spin–orbit coupling is HSE06's, less the 0.14 eV that the coupling takes from the gap in VASP's r²SCAN on this structure. That is only an estimate, and may be too wide, since VASP's band edges weren't searched for. The least direct gap with it is estimated in the same way. The coupling can't be added in our DFT code, since our PAW files with 4f electrons in the core are only scalar-relativistic.", "The remaining notes are on the crystal's structure and ground state.", "The ground state's band edges weren't searched for again with spin–orbit coupling, so its gap with that may be too wide."]}, "run_times": {"this_property": ["Our DFT code, HSE06 single point with band energies (18 atoms, 36 k-points, bands at 6 k-points): 3.1 min on 16 vCPUs (Intel Xeon)."]}}